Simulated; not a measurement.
{"formula": "Tl3AsSe3", "space_group": "R3m", "property": "an insulator's gap by self-consistent GW, the same whatever the starting functional", "method": {"name": "QSGW, starting from the crystal as relaxed in r²SCAN+rVV10", "program": "VASP 6.6.1; our DFT code", "as_run": ["QSGW, by VASP on top of our DFT code's G₀W₀, on the structure that r²SCAN+rVV10 relaxed in our DFT code, without spin–orbit coupling or phonons. Starting from HSE06, the levels and orbitals are iterated in both G and the screening."], "by_quantity": ["band gap, least direct gap: QSGW"], "in_general": "Quasiparticle self-consistent GW iterates the levels and orbitals until they reproduce themselves, so it doesn't depend on the starting functional. Its screening lacks the attraction between electrons and holes and is too weak, so its gaps were 0.55 eV wider than measured ones on average over 154 crystals (Großmann and colleagues, 2025). Spin–orbit coupling and phonons, which both narrow gaps, are left out. Our DFT code calculates the first step and VASP the further cycles. Our own scripts extrapolate the first step in plane waves and k-points, add the cycles' change, corrected for their coarse mesh, and interpolate onto denser bands."}, "notes": ["QSGW, by VASP on top of our DFT code's G₀W₀, on the structure that r²SCAN+rVV10 relaxed in our DFT code, without spin–orbit coupling or phonons. Starting from HSE06, the levels and orbitals are iterated in both G and the screening.", "Spin–orbit coupling on Tl can narrow the gap by tenths of an eV or more where its p or d states form a band edge, above all a degenerate one."], "structure": {"cell": {"a": 9.901, "c": 7.114}, "sites": [["Tl", "9b", 0.1288, 0.8712, 0], ["As", "3a", 0, 0, 0.5906], ["Se", "9b", 0.1257, 0.8743, 0.4428]], "relaxed_in": "r²SCAN+rVV10", "starting_structure": "a calculated one from the Materials Project"}, "values": {"band_gap_by_QSGW_in_eV": 1.6, "least_direct_gap_by_QSGW_in_eV": 1.6}, "notes_on_the_results": {"notes": ["Band gap by QSGW: 1.60 eV, direct, at the zone-boundary point k = (0, 1, 0.5). Here k is in the reciprocal axes of the conventional cell.", "Between the two edge states HSE06 gives a gap of 1.02 eV, one step of GW from it gives 1.43 and QSGW gives 1.60."], "on_the_method": {"caveats": ["The numerical error is about ±0.09 eV, its largest part from the first step's extrapolations."], "uncertainty_of_the_calculation": {"band gap": "0.09 eV"}}}, "run_times": {"this_calculation": ["Our DFT code, G₀W₀@HSE06 quasiparticle energies with their ground state, 2 runs (7 atoms, 508 bands, 100 eV screening cutoff): 3.5 min (32 k-points) and 9.6 min (4×4×4 k-mesh) on 16 vCPUs (AMD EPYC).", "Our DFT code, G₀W₀@r²SCAN quasiparticle energies with their ground state, 3 runs (7 atoms, 4 k-points): from 36 s (508 bands, 100 eV screening cutoff) to 5.3 min (1,032 bands, 165 eV screening cutoff) on 4 vCPUs (Intel Xeon), summing to 7.5 min.", "Our DFT code, G₀W₀@r²SCAN quasiparticle energies with their ground state (7 atoms, 4 k-points, 1,980 bands, 260 eV screening cutoff): 5.4 min on 16 vCPUs (AMD EPYC).", "Our DFT code, r²SCAN+rVV10 single point with band energies (7 atoms, 5×5×5 k-mesh, bands at 13 k-points): 13 s on 4 vCPUs (Intel Xeon)."]}}